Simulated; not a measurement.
{"property": "hyperfine couplings of a paramagnetic defect, as ESR and ENDOR would see them", "host": "4H-SiC", "formula": "SiC", "defect": "Y on a site of Si", "symbol": "Y_Si", "charge": 0, "spin_S": "1/2", "lies_on": "the quasi-cubic site of Si", "method": "Every coupling is calculated by DFT, and not measured, in the plane-wave PAW program VASP 6.6.1 (a patched build), with the tensors as in Szász, Hornos, Marsman and Gali (Phys. Rev. B 88, 075202). Each is under its method's name: the screened hybrid HSE06; DD-PBE0, an unscreened hybrid with a share of 1/ε∞ = 0.151 of exact exchange (with ε∞ from r²SCAN in our DFT code); the meta-GGA r²SCAN; or the GGA PBEsol. With less exact exchange a trapped carrier tends to spread further. The cell has 160 sites, on r²SCAN's lattice from our DFT code, with the Γ point alone, a cutoff of 400 eV and the PAW files C, Si_GW and Y_sv. The starting structure and the spin came from an earlier search over sites, shapes and spins, in r²SCAN and HSE06 in our DFT code. HSE06 relaxed it at that spin, aiming at forces under 0.05 eV/Å. Each method was then made self-consistent at that one structure and spin, from HSE06's orbitals. To show the one k-point's error, which is probably smaller in the hybrids, PBEsol was also run on a 2×2×2 Monkhorst–Pack mesh. The contact term includes VASP's perturbative term for the core's polarisation at C, which VASP finds with a GGA's potential in every method. It leaves out the frozen core's polarisation at Si and Y. The calculation is scalar-relativistic, with no spin–orbit coupling, and so has no g shift and no orbital term. It has no vibrations either. Nuclear spins, moments and abundances are from EasySpin's table, after Stone (IAEA INDC(NDS)-0658 and 0650).", "lab_check": "For nuclei other than transition-metal guests' own, the method passed its check against 73 measured couplings of 45 centres: HSE06's median error in a coupling's size was 7%, with 65 within 30%. DD-PBE0's was 7%, r²SCAN's 10% and PBEsol's 19%. HSE06's median error in 16 measured quadrupole couplings' sizes was 8%, and 58 of 71 centres had the point group of their source's model. Signs weren't checked, and many of the measured values were read from abstracts or from others' tables. Another 8 measured centres have no finished calculation.", "known_error": "In tests in HSE06 on a few centres, the largest coupling of the atom with the most spin changed by up to 7% in a cell twice as large (5 centres, in SiC, AlN, Si₃N₄ and HfO₂), by up to 3% with a higher cutoff and finer grids (9 centres), and by under 1% when relaxed further (10). In the first two of those tests, weaker couplings changed by up to 11% and 6%. All of those were at the Γ point. For five more centres in smaller cells of InGaZnO₄, In₂O₃ and ZnO, three of them at a mean-value point, the higher cutoff and finer grids changed none by over 4%. In narrower gaps the spin reaches further, and the errors are larger: for Se⁺ in Si, in PBEsol, 512 sites on a mesh changed the nearest Si's coupling by about 20%, and a weaker one by over a factor of two. Each PAW file was tested on a few small radicals or free ions, against all-electron X2C in PySCF in the same functional, with the coupling's operator by our own code. Each isotope below has VASP's error in a for the worst test with s-like spin, and for the worst with pure p or d spin, whose a comes from polarisation alone, where there was such a test. Those errors are percentages of the all-electron HSE06 value, and a positive one lies on the side away from zero. With p or d spin, much of r²SCAN's and PBEsol's difference from HSE06 in a is this error in the core's treatment, so b and the atoms' spins compare the functionals more fairly. The field gradients weren't tested in that way. Quadrupole couplings of B, Zn, Ga, Ge and In may be somewhat off. Searching 47 defects again, with three times the random moves, found a state that was over 0.1 eV lower at 5 of their 154 stable charges (3%), all in oxides.", "definitions": "Couplings are for H = S·A·I, with the state's whole spin S, and include the sign of the isotope's magnetic moment. The isotropic part a is the contact term. The axial part b is half of the dipolar principal value of largest size, so an axial tensor has a + 2b along its axis and a − b across it. At g = 2, 28.0 MHz splits a line by 1 mT. Vzz is the electric field gradient's principal value of largest size, and η is |Vxx − Vyy|/|Vzz|. In the methods other than HSE06, b and Vzz are from the principal values whose axes lie nearest to HSE06's. An atom's spin is the net spin, in electrons, of all the space that is nearer to it than to any other atom, so a vacancy's is shared among its neighbours. The parts by angular momentum are those within its PAW sphere, which misses much of a diffuse orbital and can take in some of a neighbour's. Places are in Å from the defect's middle. They and the axes are in the Cartesian frame of the primitive cell below. A small v is a vacancy.", "structure_in_HSE06": {"in_words": "One Y lies on a 4-fold site of Si, with 5 C at 2.20 to 2.91 Å.", "atoms_as_element_x_y_z_spin": ["Y 0.00 0.00 0.00 0.09", "C 1.78 -1.17 -0.57 0.04", "C -1.81 -1.15 -0.56 0.04", "C -0.03 2.14 -0.62 0.57", "C -0.02 -0.12 2.26 0.00"]}, "spin_on_all_atoms_by_element": {"HSE06": {"C": 0.89, "Si": 0.03, "Y": 0.09}, "DD-PBE0": {"C": 0.88, "Si": 0.04, "Y": 0.09}, "r²SCAN": {"C": 0.89, "Si": 0.03, "Y": 0.09}, "PBEsol": {"C": 0.85, "Si": 0.07, "Y": 0.09}, "PBEsol on the mesh": {"C": 0.85, "Si": 0.07, "Y": 0.08}}, "isotopes": {"⁸⁹Y": {"I": "1/2", "γ/2π_MHz/T": -2.095, "natural_abundance_percent": 100.0, "tests_on_radicals": {"with pure d spin": "none", "with s-like spin": {"all_electron_a_in_HSE06_MHz": -782, "VASP's_error_percent": {"HSE06": 3, "r²SCAN": 4, "PBEsol": 3}}, "VASP's_error_in_b_in_HSE06_percent": 8}}, "¹³C": {"I": "1/2", "γ/2π_MHz/T": 10.708, "natural_abundance_percent": 1.07, "tests_on_radicals": {"with s-like spin": {"all_electron_a_in_HSE06_MHz": 288, "VASP's_error_percent": {"HSE06": 1, "r²SCAN": 9, "PBEsol": 5}}, "with pure p spin": {"all_electron_a_in_HSE06_MHz": 83.2, "VASP's_error_percent": {"HSE06": 5, "r²SCAN": 40, "PBEsol": 19}}, "VASP's_error_in_b_in_HSE06_percent": 3}}, "²⁹Si": {"I": "1/2", "γ/2π_MHz/T": -8.465, "natural_abundance_percent": 4.6832, "tests_on_radicals": {"with s-like spin": {"all_electron_a_in_HSE06_MHz": -416, "VASP's_error_percent": {"HSE06": 1, "r²SCAN": -5, "PBEsol": 2}}, "with pure p spin": {"all_electron_a_in_HSE06_MHz": -145, "VASP's_error_percent": {"HSE06": 3, "r²SCAN": -15, "PBEsol": 8}}, "VASP's_error_in_b_in_HSE06_percent": -1}}}, "about_the_shells": "No symmetry was imposed on the runs. The approximate point group has those of the crystal's operations that keep the nearby atoms within 0.07 Å (0.2 Å in a flexible network, if its bonds match), and the main spins and their couplings within 15%, in HSE06 or on a mesh if one was run. Spins and tensors are averaged over it, since the supercell and its k-point often have less symmetry than the defect. Where they split like nuclei by more than that, the group found is too low. A shell is the nuclei of one element that lie about as far from the defect's middle and whose principal values match within about 5% of the largest, by symmetry or by chance. Its values are their mean, and its place, neighbours and axis are those of one of them. Only the defect's own atoms, those with the most spin and the most strongly coupled are given, and none that lies nearly as close to the defect's image in the next cell. The values are for one frozen structure, whose spin can be gathered on fewer atoms than ESR finds. A real centre that hops or tunnels between like distortions shows their average, and one on another of the host's sites may differ.", "approximate_point_group": "Cs", "shells": [{"nucleus": "⁸⁹Y", "count": 1, "role": "the defect's own", "place_Å": "0.00 0.00 0.00", "from_the_nearest_atom_with_the_most_spin_Å": 2.23, "neighbours": "5 C at 2.20 to 2.91 Å", "spin_on_each_atom": {"HSE06": 0.085, "DD-PBE0": 0.086, "r²SCAN": 0.086, "PBEsol": 0.087, "PBEsol on the mesh": 0.084}, "spin_in_its_sphere_in_HSE06": {"s": 0.001, "p": 0.074, "d": 0.108, "f": 0.008}, "isotropic_a_MHz": {"PBEsol": 5.71, "PBEsol on the mesh": -0.97}, "axial_b_MHz": {"HSE06": -13.4, "DD-PBE0": -12.9, "r²SCAN": -13.1, "PBEsol": -11.5, "PBEsol on the mesh": -10.9}, "principal_values_in_HSE06_MHz": [-34.3, 7.07, 4.88], "axis_of_b_in_HSE06": "0.00 0.98 -0.19"}, {"nucleus": "¹³C", "count": 1, "role": "the one with the most spin in HSE06", "place_Å": "-0.02 2.14 -0.62", "neighbours": "3 Si at 1.85 to 1.88 Å and 1 Y at 2.23 Å", "spin_on_each_atom": {"HSE06": 0.571, "DD-PBE0": 0.516, "r²SCAN": 0.532, "PBEsol": 0.406, "PBEsol on the mesh": 0.409}, "spin_in_its_sphere_in_HSE06": {"s": 0.02, "p": 0.308}, "isotropic_a_MHz": {"HSE06": 70.8, "DD-PBE0": 59.9, "r²SCAN": 102, "PBEsol": 44.8, "PBEsol on the mesh": 45.0}, "core's_part_of_a_in_HSE06_MHz": -62.9, "axial_b_MHz": {"HSE06": 54.3, "DD-PBE0": 49.6, "r²SCAN": 52.6, "PBEsol": 38.4, "PBEsol on the mesh": 38.5}, "principal_values_in_HSE06_MHz": [179, 16.6, 16.5], "axis_of_b_in_HSE06": "0.00 0.95 -0.30"}, {"nucleus": "¹³C", "count": 2, "place_Å": "-1.57 4.37 -0.48", "from_the_nearest_atom_with_the_most_spin_Å": 2.72, "neighbours": "4 Si at 1.86 to 1.90 Å", "spin_on_each_atom": {"HSE06": 0.059, "DD-PBE0": 0.059, "r²SCAN": 0.059, "PBEsol": 0.058, "PBEsol on the mesh": 0.057}, "spin_in_its_sphere_in_HSE06": {"s": 0.003, "p": 0.036}, "isotropic_a_MHz": {"HSE06": 14.1, "DD-PBE0": 11.4, "r²SCAN": 16.3, "PBEsol": 7.79, "PBEsol on the mesh": 9.03}, "core's_part_of_a_in_HSE06_MHz": -7.27, "axial_b_MHz": {"HSE06": 6.86, "DD-PBE0": 6.85, "r²SCAN": 6.92, "PBEsol": 6.45, "PBEsol on the mesh": 6.28}, "principal_values_in_HSE06_MHz": [27.8, 7.32, 7.17], "axis_of_b_in_HSE06": "-0.42 0.91 0.00"}, {"nucleus": "²⁹Si", "count": 3, "place_Å": "-0.02 1.75 -2.46", "from_the_nearest_atom_with_the_most_spin_Å": 1.88, "neighbours": "4 C at 1.86 to 1.91 Å", "spin_on_each_atom": {"HSE06": 0.001, "DD-PBE0": 0.002, "r²SCAN": -0.001, "PBEsol": 0.006, "PBEsol on the mesh": 0.006}, "spin_in_its_sphere_in_HSE06": {"s": -0.003, "p": -0.007, "d": 0.009}, "isotropic_a_MHz": {"HSE06": 25.6, "DD-PBE0": 21.6, "r²SCAN": 22.5, "PBEsol": 13.9, "PBEsol on the mesh": 14.2}, "axial_b_MHz": {"HSE06": 0.5, "DD-PBE0": 0.46, "r²SCAN": 0.61, "PBEsol": 0.37, "PBEsol on the mesh": 0.39}, "principal_values_in_HSE06_MHz": [26.5, 25.3, 24.8], "axis_of_b_in_HSE06": "0.00 0.80 -0.61"}, {"nucleus": "¹³C", "count": 2, "place_Å": "1.78 -1.17 -0.57", "from_the_nearest_atom_with_the_most_spin_Å": 3.77, "neighbours": "3 Si at 1.81 to 1.83 Å and 1 Y at 2.20 Å", "spin_on_each_atom": {"HSE06": 0.038, "DD-PBE0": 0.049, "r²SCAN": 0.048, "PBEsol": 0.066, "PBEsol on the mesh": 0.064}, "spin_in_its_sphere_in_HSE06": {"s": 0.001, "p": 0.021}, "isotropic_a_MHz": {"HSE06": 2.79, "DD-PBE0": 2.9, "r²SCAN": 5.41, "PBEsol": 3.37, "PBEsol on the mesh": 3.5}, "core's_part_of_a_in_HSE06_MHz": -4.47, "axial_b_MHz": {"HSE06": 3.89, "DD-PBE0": 4.91, "r²SCAN": 4.83, "PBEsol": 6.31, "PBEsol on the mesh": 5.87}, "principal_values_in_HSE06_MHz": [10.6, -1.46, -0.75], "axis_of_b_in_HSE06": "0.86 -0.39 -0.34"}, {"nucleus": "¹³C", "count": 1, "place_Å": "-0.02 -0.10 -2.91", "from_the_nearest_atom_with_the_most_spin_Å": 3.2, "neighbours": "4 Si at 1.91 to 1.95 Å and 1 Y at 2.91 Å", "spin_on_each_atom": {"HSE06": 0.027, "DD-PBE0": 0.029, "r²SCAN": 0.029, "PBEsol": 0.033, "PBEsol on the mesh": 0.03}, "spin_in_its_sphere_in_HSE06": {"s": 0.001, "p": 0.016}, "isotropic_a_MHz": {"HSE06": 1.71, "DD-PBE0": 0.76, "r²SCAN": 3.34, "PBEsol": 0.28, "PBEsol on the mesh": 1.49}, "core's_part_of_a_in_HSE06_MHz": -3.5, "axial_b_MHz": {"HSE06": 3.07, "DD-PBE0": 3.24, "r²SCAN": 3.24, "PBEsol": 3.46, "PBEsol on the mesh": 2.92}, "principal_values_in_HSE06_MHz": [7.85, -1.48, -1.24], "axis_of_b_in_HSE06": "0.00 0.98 0.19"}, {"nucleus": "²⁹Si", "count": 2, "caution": "Some of these results are doubtful; see the notes after them.", "place_Å": "3.08 5.25 0.16", "from_the_nearest_atom_with_the_most_spin_Å": 4.46, "neighbours": "4 C at 1.87 to 1.89 Å", "spin_on_each_atom": {"HSE06": 0.011, "DD-PBE0": 0.011, "r²SCAN": 0.011, "PBEsol": 0.011, "PBEsol on the mesh": 0.011}, "spin_in_its_sphere_in_HSE06": {"p": 0.007, "d": 0.002}, "isotropic_a_MHz": {"HSE06": -2.17, "DD-PBE0": -0.9, "r²SCAN": -2.77, "PBEsol": -0.45, "PBEsol on the mesh": -3.94}, "axial_b_MHz": {"HSE06": -2.73, "DD-PBE0": -2.73, "r²SCAN": -2.71, "PBEsol": -2.62, "PBEsol on the mesh": -2.46}, "principal_values_in_HSE06_MHz": [-7.62, 0.64, 0.48], "axis_of_b_in_HSE06": "0.81 0.53 0.27", "notes_on_the_results": {"caution": ["Between the one k-point and the mesh, PBEsol differs by over a third in this shell's largest hyperfine coupling, so every method is rough there."]}}, {"nucleus": "¹³C", "count": 2, "place_Å": "-1.58 2.57 -3.04", "from_the_nearest_atom_with_the_most_spin_Å": 2.91, "neighbours": "4 Si at 1.86 to 1.89 Å", "spin_on_each_atom": {"HSE06": 0.013, "DD-PBE0": 0.013, "r²SCAN": 0.014, "PBEsol": 0.014, "PBEsol on the mesh": 0.014}, "spin_in_its_sphere_in_HSE06": {"s": 0.001, "p": 0.008}, "isotropic_a_MHz": {"HSE06": 3.4, "DD-PBE0": 3.13, "r²SCAN": 4.18, "PBEsol": 2.65, "PBEsol on the mesh": 2.45}, "core's_part_of_a_in_HSE06_MHz": -1.56, "axial_b_MHz": {"HSE06": 1.89, "DD-PBE0": 1.88, "r²SCAN": 1.94, "PBEsol": 1.82, "PBEsol on the mesh": 1.83}, "principal_values_in_HSE06_MHz": [7.17, 1.61, 1.41], "axis_of_b_in_HSE06": "0.69 -0.28 0.67"}], "agreement_between_methods": {"about": "Each is against HSE06. The overlap is 1 − Σ|s − s′|/Σ(|s| + |s′|) over all atoms, and is 1 where their spins are the same. The counts and the mean are over the shells above that have a principal value of 5 MHz or more in HSE06, and the mean is of the changes' sizes, in the principal value whose axis lies nearest to that of HSE06's largest.", "DD-PBE0": {"overlap_of_the_atoms'_spins": 0.95, "shells_with_the_same_sign_of_a": "7 of 8", "same_strongest_shell": true, "mean_change_in_the_largest_principal_value_percent": 14}, "r²SCAN": {"overlap_of_the_atoms'_spins": 0.95, "shells_with_the_same_sign_of_a": "8 of 8", "same_strongest_shell": true, "mean_change_in_the_largest_principal_value_percent": 15}, "PBEsol": {"overlap_of_the_atoms'_spins": 0.83, "shells_with_the_same_sign_of_a": "7 of 8", "same_strongest_shell": true, "mean_change_in_the_largest_principal_value_percent": 31}}, "host_crystal": {"space_group": "P6_3mc", "primitive_cell_Å": ["3.0779 0.0000 0.0000", "-1.5390 2.6655 0.0000", "0.0000 0.0000 10.0772"], "supercell_matrix": [[0, 4, 0], [2, -1, -1], [-5, -2, 0]], "nearest_image_Å": 12.3}, "run_times": ["a rough start in PBEsol or PBEsol+U, an HSE06 relaxation, and the couplings in HSE06 and then in the three other methods, and in PBEsol on a mesh, in VASP (160 atoms): 4,359 s on 16 vCPUs (AMD EPYC)."]}